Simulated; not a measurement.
{"formula": "ScIr2Si2", "space_group": "P4/nmm", "property": "relaxed structure and formation energy", "method": {"name": "r²SCAN", "program": "our DFT code", "known_error": "On alloys and other crystals with few anions or none in our tests, it missed measured formation enthalpies by 0.05 eV per atom and volumes by 1.5% on average. Its competing phases and elements may have used any of our builds. Put on one zero, their energies agreed within 0.13 meV per atom in nine of ten, but about one magnetic run in fifty ended in another state."}, "notes": ["A learned potential took the relaxation's first steps, and DFT finished it. No distortion of lower symmetry was looked for, except any that an order of spins or orbitals brings, so the crystal may be unstable against one.", "The values with spin–orbit coupling rest on a further run, with no atom moved. All the others leave it out. In our tests on six compounds, our DFT code and VASP differed by 0.01 eV per atom on average in the coupling's effect on the formation energy.", "The hull is built from a list of measured and predicted phases of these elements, in the same method. Most of those were relaxed by a learned potential and then loosely by DFT, which in a few left the potential's cell as it was.", "In our tests the cohesive energies of 22 transition metals missed by 0.4 eV per atom on average, and a compound carries its elements' errors in proportion.", "The states at the Fermi level are averaged over about 0.1 eV.", "A label such as Ir1 counts that element's sites, in the structure's order.", "The formation energy is relative to hcp Sc (ferromagnetic in r²SCAN, unlike the real metal; the moments lower that metal by about 40 meV per Sc atom), fcc Ir and diamond Si."], "values": {"formation_energy_eV_per_atom": -1.032, "energy_above_hull_meV_per_atom": 26, "cohesive_energy_eV_per_atom": 6.55, "band_gap_eV": 0.0, "states_at_fermi_level_per_eV_per_atom": 0.44, "unenhanced_sommerfeld_coefficient_mJ_per_K2_per_mol_of_atoms": 1.03, "density_g_per_cm3": 10.2, "volume_Å3_per_atom": 15.8, "magnetic_order": "none", "formation_energy_with_spin_orbit_eV_per_atom": -1.02, "band_gap_with_spin_orbit_eV": 0.0, "states_at_fermi_level_with_spin_orbit_per_eV_per_atom": 0.47, "dimensions_of_bonding": 3, "is_polar": false, "nearest_neighbours_Å": {"Ir–Si": 2.31, "Sc–Ir": 3.06}, "neighbours": {"Sc": "8 Ir (4 at 3.06 and 4 at 3.18 Å) and 8 Si (4 at 3.07 and 4 at 3.15 Å)", "Ir1": "4 Si at 2.39 Å, 4 Ir at 2.84 Å and 4 Sc at 3.18 Å [distorted cuboctahedron]", "Ir2": "5 Si (1 at 2.31 and 4 at 2.39 Å) and 4 Sc at 3.06 Å", "Si1": "4 Ir at 2.39 Å, 4 Si at 2.84 Å and 4 Sc at 3.15 Å [distorted cuboctahedron]", "Si2": "5 Ir (1 at 2.31 and 4 at 2.39 Å) and 4 Sc at 3.07 Å"}, "lowest_mixture_of_other_formulas": [{"formula": "Sc4Ir7Si6", "space_group": "Im-3m", "share_of_atoms": 0.756, "formation_energy_eV_per_atom": -1.129, "structure_is_from": "the Materials Project"}, {"formula": "Ir3Si5", "space_group": "P2_1/c", "share_of_atoms": 0.178, "formation_energy_eV_per_atom": -0.666, "structure_is_from": "the Materials Project"}, {"formula": "ScIrSi", "space_group": "Pnma", "share_of_atoms": 0.067, "formation_energy_eV_per_atom": -1.234, "structure_is_from": "the Materials Project"}], "energy_above_that_mixture_meV_per_atom": 22}, "structure": {"origin_choice": 2, "cell": {"a": 4.019, "c": 9.784}, "sites": [["Sc", "2c", 0.25, 0.25, 0.2515], ["Ir", "2a", 0.75, 0.25, 0], ["Ir", "2c", 0.25, 0.25, 0.6323], ["Si", "2b", 0.75, 0.25, 0.5], ["Si", "2c", 0.25, 0.25, 0.8683]], "relaxed_in": "r²SCAN", "before_relaxation": {"source": "a calculated one from the Alexandria database", "space_group": "P4/nmm", "origin_choice": 2, "cell": {"a": 4.051, "c": 9.804}, "sites": [["Sc", "2c", 0.25, 0.25, 0.253], ["Ir", "2a", 0.75, 0.25, 0], ["Ir", "2c", 0.25, 0.25, 0.6313], ["Si", "2b", 0.75, 0.25, 0.5], ["Si", "2c", 0.25, 0.25, 0.8679]]}}, "notes_on_the_results": {"notes": ["The crystal lies 26 meV per atom above another structure of this formula, one built by analogy with a form of YIr₂Si₂, in space group I4/mmm. That structure has a formation energy of −1.058 eV per atom and 15.6 Å³ per atom, and is listed with 5 atoms in its primitive cell. On its own mesh of k-points, that structure's gap is zero in r²SCAN.", "No lower state came from starting with parallel or opposed spins."]}, "run_times": {"relaxation_and_ground_state": ["The learned potential PET-MAD, first guess at the structure, which DFT may not use (10 atoms): 11 s on 4 vCPUs (AMD EPYC).", "Our DFT code, r²SCAN single point, 10 runs: from 6 s (10 atoms, 196 k-points, light settings) to 31 s (20 atoms, 98 k-points, spin-polarised, light settings) on 4 vCPUs, summing to 2.3 min.", "Our DFT code, r²SCAN single point, 2 runs (20 atoms, 108 k-points, spin-polarised, light settings): 11 s each on 16 vCPUs (AMD EPYC).", "Our DFT code, r²SCAN relaxation (10 atoms, 256 k-points, 6 steps): 6 s on 16 vCPUs (AMD EPYC).", "Our DFT code, r²SCAN single point with band energies (10 atoms, 294 k-points, bands at 148 k-points): 6 s on 16 vCPUs (AMD EPYC).", "Our DFT code, r²SCAN single point with density of states (10 atoms, 147 k-points, 1,176-point k-mesh for the density of states): 14 s on 4 vCPUs (Intel Xeon).", "Our DFT code, r²SCAN+SOC single point with density of states (10 atoms, 147 k-points, 1,176-point k-mesh for the density of states): 17 s on 16 vCPUs (AMD EPYC).", "Together these used 25 vCPU-minutes."]}}